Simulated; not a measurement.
{"formula": "La2YNi", "space_group": "Pnma", "property": "relaxed structure and formation energy", "method": {"name": "r²SCAN", "program": "dft", "known_error": "On alloys and other crystals with few anions or none in our tests, it missed measured formation enthalpies by 0.05 eV per atom and volumes by 1.5% on average. Its competing phases and elements may have used any of our builds. Put on one zero, their energies agreed within 0.13 meV per atom in nine of ten, but about one magnetic run in fifty ended in another state."}, "notes": ["A learned potential took the relaxation's first steps, and DFT finished it. No distortion of lower symmetry was looked for, except any that an order of spins or orbitals brings, so the crystal may be unstable against one.", "The hull is built from a list of measured and predicted phases of these elements, in the same method. Most of those were relaxed by a learned potential and then loosely by DFT, which in a few left the potential's cell as it was.", "In our tests the cohesive energies of 22 transition metals missed by 0.4 eV per atom on average, and a compound carries its elements' errors in proportion.", "The states at the Fermi level are averaged over about 0.1 eV.", "The formation energy is relative to double hcp La, hcp Y (ferromagnetic in r²SCAN, unlike the real metal; the moments lower that metal by about 40 meV per Y atom) and ferromagnetic fcc Ni.", "Our list of phases has no other structure of this formula, so none was compared."], "caution": "Some of these results are doubtful; see the notes after them.", "values": {"formation_energy_eV_per_atom": -0.161, "energy_above_hull_meV_per_atom": 26, "cohesive_energy_eV_per_atom": 4.32, "band_gap_eV": 0.0, "states_at_fermi_level_per_eV_per_atom": 1.12, "unenhanced_sommerfeld_coefficient_mJ_per_K2_per_mol_of_atoms": 2.63, "density_g_per_cm3": 6.0, "volume_Å3_per_atom": 29.43, "magnetic_order": "ferromagnetic", "kind_of_order_is_decided_in_this_method": false, "net_moment_μB_per_formula_unit": 0.32, "dimensions_of_bonding": 3, "is_polar": false, "nearest_neighbours_Å": {"Y–Ni": 2.81, "La–Ni": 2.85}, "neighbours": {"La": "3 Ni (1 at 2.85, 1 at 2.89 and 1 at 3.70 Å, the nearest two 96° apart), 6 La at 3.65 to 3.72 Å and 5 Y at 3.74 to 3.92 Å", "Y": "2 Ni at 2.81 and 2.82 Å (144° apart), 2 Y at 3.71 Å and 10 La at 3.74 to 3.92 Å", "Ni": "2 Y at 2.81 and 2.82 Å and 6 La (2 at 2.85, 2 at 2.89 and 2 at 3.70 Å)"}, "lowest_mixture_of_other_formulas": [{"formula": "YNi", "space_group": "Pnma", "share_of_atoms": 0.5, "formation_energy_eV_per_atom": -0.374, "structure_is_from": "the Materials Project"}, {"formula": "La", "share_of_atoms": 0.5}], "energy_above_that_mixture_meV_per_atom": 26}, "structure": {"cell": {"a": 7.059, "b": 10.334, "c": 6.456}, "sites": [["La", "8d", 0.1734, 0.0723, 0.1786], ["Y", "4c", 0.0412, 0.25, 0.6627], ["Ni", "4c", 0.3829, 0.25, 0.4377]], "relaxed_in": "r²SCAN", "before_relaxation": {"source": "a calculated one from the Alexandria database", "space_group": "Pnma", "cell": {"a": 7.088, "b": 10.233, "c": 6.425}, "sites": [["La", "8d", 0.1754, 0.0688, 0.1755], ["Y", "4c", 0.0356, 0.25, 0.6596], ["Ni", "4c", 0.3822, 0.25, 0.4325]]}}, "notes_on_the_results": {"notes": ["The relaxed crystal is itself among the listed phases, one from Alexandria.", "The magnetic order is undecided, since a rougher run with opposed spins, which are slight within the atomic spheres, ended near or below parallel spins and wasn't followed up. DFT often gives a metal weak moments that the real one lacks, so this one's may not be real."]}, "run_times": {"relaxation_and_ground_state": ["The learned potential PET-OMat, first guess at the structure, which DFT may not use (16 atoms): 8 s on 4 vCPUs (Intel Xeon).", "r²SCAN single point, 2 runs (16 atoms): 26 s (72 k-points, light settings) and 76 s (24 k-points, spin-polarised) on 4 vCPUs (AMD EPYC).", "r²SCAN single point, 10 runs (16 atoms, spin-polarised): from 19 s (72 k-points, light settings) to 87 s (192 k-points) on 16 vCPUs (AMD EPYC), summing to 8.0 min.", "r²SCAN relaxation (16 atoms, 90 k-points, spin-polarised, 6 steps): 95 s on 16 vCPUs (AMD EPYC).", "r²SCAN single point with band energies (16 atoms, 192 k-points, bands at 110 k-points, spin-polarised): 2.3 min on 16 vCPUs (AMD EPYC).", "Together these used 3.3 vCPU-hours."]}}